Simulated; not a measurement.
{"formula": "Mn3Zn5", "space_group": "Cmmm", "property": "plasma frequency and Fermi velocity", "method": {"name": "r²SCAN", "program": "The DFT code and BoltzTraP2 26.3.1", "known_error": "In our tests on 28 metals, its plasma frequencies missed the measured ones by 13% in the median and were mostly too high, most of all in the magnets Fe and FeSn, at 1.7 and 2.6 times the measured."}, "notes": ["BoltzTraP2 interpolated the bands from 1969 irreducible k-points. The sums over the Fermi surface are at 300 K, without spin–orbit coupling. The plasma frequency is Drude's, unscreened. All electrons are taken to have one mean free path λ, which isn't calculated. Correlations that make electrons heavier are left out.", "These are the figures of the magnetic order that is given, and can change much with that order.", "The remaining notes are on the crystal's structure and ground state.", "r²SCAN can give a metal moments that are too large, or that the real one lacks, and can choose the wrong order.", "r²SCAN's large moments on Mn made several metals' volumes over 5% too large in our tests."], "caution": "The crystal's structure or ground state is in some doubt; see the notes after the results.", "structure": {"cell": {"a": 7.604, "b": 7.902, "c": 3.749}, "sites": [["Mn", "2a", 0, 0, 0], ["Mn", "4j", 0, 0.2543, 0.5], ["Zn", "2b", 0.5, 0, 0], ["Zn", "4e", 0.25, 0.25, 0], ["Zn", "4h", 0.246, 0, 0.5]], "relaxed_in": "r²SCAN", "starting_structure": "a calculated one from the Alexandria database"}, "values": {"plasma_frequency_eV": 4.19, "rms_fermi_velocity_1e5_m_per_s": 4.88, "resistivity_times_mean_free_path_1e-16_ohm_m2": 14.8, "lowest_plasma_frequency_eV": 3.46, "highest_plasma_frequency_eV": 5.04, "resistivity_times_mean_free_path_along_best_axis_1e-16_ohm_m2": 9.75, "resistivity_times_mean_free_path_along_worst_axis_1e-16_ohm_m2": 22.7, "spin_polarisation_of_current_percent": 21}, "ground_state": {"method": "r²SCAN", "program": "dft", "energy_above_hull_meV_per_atom": 22, "magnetic_order": "ferrimagnetic", "kind_of_order_is_decided_in_this_method": false}, "notes_on_the_results": {"notes": ["The plasma frequency is 5.04 eV along c, 3.90 along a and 3.46 along b, with a root mean square of 4.19.", "The resistivity times λ is 9.75 × 10⁻¹⁶ Ω m² along c, 17.8 along a and 22.7 along b, with a harmonic mean of 14.8.", "The mean plasma frequency is 3.25 eV for the majority spin and 2.64 eV for the minority spin, which add in squares. In these sums the two spins have 0.18 and 0.22 states per eV and atom, with root-mean-square velocities of 5.68 and 4.12 × 10⁵ m/s. With one relaxation time, the current's spin polarisation is 21%, in favour of the majority spin.", "The remaining notes are on the crystal's structure and ground state.", "The magnetic order is undecided, since the lowest states are too close to rank with confidence.", "A non-collinear magnetic order, of which none was calculated, is likely to be lower.", "In its magnetic order, a distortion shifts atoms by up to 0.05 Å, which is averaged out in the structure that is given."]}, "run_times": {"this_property": ["r²SCAN single point with band energies, 9 runs (8 atoms, 800 k-points, spin-polarised): from 25 s (bands at 124 k-points) to 40 s (bands at 656 k-points) on 16 vCPUs (AMD EPYC), summing to 5.2 min.", "BoltzTraP2, band interpolation and Boltzmann transport, 4 runs (8 atoms, 11 bands): from 8 s (124 irreducible k-points) to 38 s (1,969 irreducible k-points) on 4 vCPUs (AMD EPYC), summing to 75 s.", "Together these used 88 vCPU-minutes."]}}